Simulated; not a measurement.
{"formula": "AgPdTe2", "space_group": "Pmma", "property": "orbital make-up of the electronic states", "method": {"name": "r²SCAN, with Löwdin's projections of the states", "program": "our DFT code", "known_error": "In our tests on 61 crystals, our DFT code and VASP agreed within 0.05 eV on a centre and 1 point on a share nine times in ten, but another choice of orbitals often changes a share by 10 to 60% of itself, and typically moves a centre by 0.1 eV, or by 0.3 for an early metal's d and 0.7 for a metal's p."}, "notes": ["Our DFT code projects the states on free atoms' orbitals, made orthogonal by Löwdin's method, and our own script averages over energy, so counts and shares are approximate.", "A shell's centre is the mean energy of the middle 80% of its filled states, over all its element's atoms, and its marks are the means around their 10% and 90% points. Its count includes its share of the bonds, so a formally empty shell has one too.", "Energies are from the Fermi level, and states are counted down to −12 eV, or −17 for Te 5s and Te 5p. A shell may have gaps between its marks, so its centre is a mean and needn't be a level. Weight in a distant band can pull a mark far out, and the centre too.", "Densities of states are of both spins, and are converged to about 5%, except beside narrow peaks and in dips. Those at the Fermi level are averaged over about 0.1 eV, so beside a steep edge they take in its tail.", "The rest of the states lies in shells that aren't named, such as most elements' outer s, or in no orbital, as between the atoms. Most metals' empty p shells aren't projected on, so their neighbours' counts and shares take in part of that weight.", "These states are calculated without spin–orbit coupling, which would split Te 5p."], "values": {"filled_shells": {"Ag 4d": {"electrons_per_atom": 9.8, "centre_eV": -4.68, "lower_mark_eV": -5.7, "upper_mark_eV": -3.3}, "Pd 4d": {"electrons_per_atom": 9.2, "centre_eV": -3.36, "lower_mark_eV": -5.2, "upper_mark_eV": -1.7}, "Te 5s": {"electrons_per_atom": 1.9, "centre_eV": -11.73, "lower_mark_eV": -12.6, "upper_mark_eV": -6.7}, "Te 5p": {"electrons_per_atom": 4.3, "centre_eV": -3.44, "lower_mark_eV": -5.8, "upper_mark_eV": -0.7}}, "states_at_the_fermi_level_per_eV_per_atom": 0.48, "mean_states_per_eV_per_atom_in_ranges_from_the_fermi_level": {"−1.5 to 0 eV": 0.53, "−0.3 to 0 eV": 0.51, "0 to 0.3 eV": 0.49, "0 to 1.5 eV": 0.49}, "shares_at_the_fermi_level_percent": {"Te 5p": 66, "Pd 4d": 20, "Ag 4d": 5, "Te 5s": 3, "the rest": 6}, "states_at_the_fermi_level_per_eV_per_atom_of_its_element": {"Ag 4d": 0.095, "Pd 4d": 0.39, "Te 5s": 0.025, "Te 5p": 0.63}}, "structure": {"cell": {"a": 5.806, "b": 4.276, "c": 7.571}, "sites": [["Ag", "2a", 0, 0, 0], ["Pd", "2d", 0, 0.5, 0.5], ["Te", "2e", 0.25, 0, 0.3541], ["Te", "2f", 0.25, 0.5, 0.8122]], "relaxed_in": "r²SCAN", "starting_structure": "a calculated one from the Alexandria database"}, "ground_state": {"method": "r²SCAN", "program": "our DFT code", "energy_above_hull_meV_per_atom": 64, "magnetic_order": "none"}, "notes_on_the_results": {"notes": ["Within 1.5 eV of the Fermi level the density of states, per eV and atom and averaged over about 0.1 eV, is highest (0.68) at −1.20 eV. Within 1.5 eV of the Fermi level it is lowest (0.15) at the upper end of that range."]}, "run_times": {"this_property": ["Our DFT code, r²SCAN single point with density of states (8 atoms, 240 k-points, 1,620-point k-mesh for the density of states): 21 s on 16 vCPUs (AMD EPYC)."]}}